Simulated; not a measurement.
{"formula": "Na3Sr2RuO6", "space_group": "C2/m", "property": "magnetic ground state among collinear orders", "method": {"name": "r²SCAN", "program": "dft", "known_error": "On insulators without a U in our tests, it told rightly whether a magnet has a net moment or is an antiferromagnet in 124 of 135, missed measured ordered moments by 0.4 μB on average, and gave an order to 9 of 22 that really have none. Its competing phases and elements may have used any of our builds. Put on one zero, their energies agreed within 0.13 meV per atom in nine of ten, but about one magnetic run in fifty ended in another state."}, "notes": ["The moments are spins alone, and a site's is that within a sphere whose radius is about 0.4 of its atom's shortest bond. That holds only a third to three quarters of a 4d or 5d ion's spin.", "A label such as O1 counts that element's sites, in the structure's order."], "caution": "Some of these results are doubtful; see the notes after them.", "values": {"magnetic_order": "antiferromagnetic", "kind_of_order_is_decided_in_this_method": true, "net_moment_μB_per_formula_unit": 0.0, "site_moments_μB": {"Ru": [1.66, -1.66], "O1": [0.12, -0.12], "O2": [0.11, -0.11]}, "list_of_orders": [{"order": "the ground state's order (spins opposed in all of the Ru–Ru pairs at 5.78 Å, none at 5.91 Å and all at 5.99 Å)", "energy_meV_per_magnetic_atom": -6.8}, {"order": "spins opposed in all of the Ru–Ru pairs at 5.78 Å, all at 5.91 Å and half at 5.99 Å", "energy_meV_per_magnetic_atom": -5.5}, {"order": "spins opposed in all of the Ru–Ru pairs at 5.78 Å, none at 5.91 Å and none at 5.99 Å", "energy_meV_per_magnetic_atom": -4.8}, {"order": "spins opposed in none of the Ru–Ru pairs at 5.78 Å, all at 5.91 Å and half at 5.99 Å", "energy_meV_per_magnetic_atom": -3.5}, {"order": "parallel spins", "energy_meV_per_magnetic_atom": 0}]}, "structure": {"cell": {"a": 5.914, "b": 10.413, "c": 5.783, "beta": 109.42}, "sites": [["Na", "2a", 0, 0, 0], ["Na", "4g", 0, 0.3568, 0], ["Sr", "4h", 0, 0.1687, 0.5], ["Ru", "2d", 0, 0.5, 0.5], ["O", "4i", 0.2867, 0, 0.7038], ["O", "8j", 0.2055, 0.3642, 0.7167]], "relaxed_in": "r²SCAN", "starting_structure": "a calculated one, made by putting other elements into a structure from the Materials Project or the Crystallography Open Database and relaxing it with the learned potential PET-OMat"}, "ground_state": {"method": "r²SCAN", "program": "dft", "energy_above_hull_meV_per_atom": 37}, "notes_on_the_results": {"notes": ["By their coarse meshes of k-points, the list's energies can be several meV off.", "Spins are opposed in all of the Ru–Ru pairs at 5.78 Å and in none at 5.91 Å.", "This is the lowest state found from seven collinear starts. The list's distances and energies, per Ru, are from rougher runs with fewer k-points, on the structure relaxed from parallel spins. With the full k-points, and relaxed only where that promised a gain, this state lies 6.8 meV per Ru below parallel spins. Relaxing this order promised next to no gain, so its structure is the one to which the parallel start relaxed. The list leaves out further states, from −1.7 up.", "Without a U, the gap in r²SCAN of a compound with moments on an open d shell can be several times too narrow.", "The ground state leaves out spin–orbit coupling, which is strong on Ru, and can change or remove the moments, and with them the order and any gap."]}}